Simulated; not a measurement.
{"formula": "Ho2Si4CN6", "space_group": "P2_1/c", "property": "point defect", "of": {"defect": "Zr on Ho's site", "site": ["Ho", "4e", 0.1552, 0.0877, 0.4175]}, "method": {"name": "r²SCAN supercell at one k-point, searched from several starting structures in PBEsol, corrected for its size, and set against HSE06's band edges", "program": "VASP 6.6.1, with our DFT code for the band edges and the permittivity, and pydefect 0.10.1 for the correction"}, "notes": ["Aligned by the mean electrostatic potential, HSE06's valence-band top lies 0.59 eV below r²SCAN's, and its conduction-band bottom 0.17 eV above r²SCAN's, whose gap is 3.67 eV with the supercell's settings. The 4f electrons of Ho are held in the core, so any band edge, level or trapping that they would bring is left out. Unless it is said below, a deep level stays put while those edges move, so its depth changes by that edge's shift.", "Each charge's spin was chosen at a k-point that splits degenerate levels, and in PBEsol unless another came close there, so a higher one may be the true one. Only the nearest neighbours are listed, so longer bonds may be left out. HSE06 often makes so wide a gap too narrow, by a few tenths of an eV or, in the widest, by over 2 eV, so levels may lie further from one edge or both than is given, and one just inside the true gap may be missed. The edges' error also passes into the formation energies of charged states, and of those with a shallow or localised carrier.", "The remaining notes are on the crystal's structure and ground state.", "Ho is calculated as trivalent, with its 4f electrons held in the core, so their moment and levels are left out. Its PAW file is pslibrary's, regenerated with an added f projector that was set by agreement with VASP.", "The gap in r²SCAN is usually too narrow, but the 4f levels that are left out, above all Pr's and Tb's, can really lie inside a wide gap, and make the real one narrower still."], "caution": "Some of these results are doubtful; see the notes after them.", "structure": {"cell": {"a": 5.901, "b": 9.9, "c": 11.839, "beta": 119.6}, "sites": [["Ho", "4e", 0.1552, 0.0877, 0.4175], ["Ho", "4e", 0.1707, 0.0669, 0.9057], ["Si", "4e", 0.1786, 0.2269, 0.6589], ["Si", "4e", 0.2974, 0.7046, 0.8234], ["Si", "4e", 0.3354, 0.7124, 0.5792], ["Si", "4e", 0.4957, 0.521, 0.2502], ["C", "4e", 0.475, 0.7089, 0.247], ["N", "4e", 0.0056, 0.2099, 0.0014], ["N", "4e", 0.021, 0.2388, 0.2466], ["N", "4e", 0.2023, 0.0532, 0.6362], ["N", "4e", 0.2561, 0.5348, 0.7769], ["N", "4e", 0.4409, 0.5445, 0.6009], ["N", "4e", 0.4598, 0.7126, 0.9902]], "relaxed_in": "r²SCAN", "starting_structure": "a calculated one from the Materials Project"}, "values": {"host_band_gap_eV": 4.42, "stable_charges": [1, 0, -1], "further_charges_may_be_stable": true, "transition_levels": [{"charges": "+1/0", "above_valence_band_eV": 3.28, "below_conduction_band_eV": 1.14}, {"charges": "0/-1", "above_valence_band_eV": 4.01, "below_conduction_band_eV": 0.42}], "formation_energy_with_fermi_level_at_valence_band_top_eV": {"+1": -1.89, "0": 1.39, "-1": 5.4, "-2": 9.88, "-3": 15.06}, "formation_energy_with_fermi_level_in_mid_gap_eV": 0.32, "growth_for_these_energies": {"favours_the_defect": "most", "chemical_potentials_from_elements_at_0_K_eV": {"Zr": -1.79, "Ho": -2.38}, "in_equilibrium_with": ["solid SiC from the Materials Project", "solid Si₃N₄ from the Materials Project", "solid ZrSi from the Materials Project", "solid Zr₃CN₂ from Alexandria"]}, "unpaired_electrons_outside_4f_shells": {"+1": 0, "0": 1, "-1": 2}, "capture_of_a_carrier": {"charge_before": 0, "captures": "hole", "zero_phonon_line_eV": 3.28, "relaxation_energy_eV": 0.74, "mean_phonon_energy_meV": 66, "huang_rhys_factor": 11.3, "classical_barrier_to_nonradiative_capture_eV": 2.19, "emission_peak_if_radiative_eV": 2.54, "emission_width_at_300_K_eV": 0.56}}, "ground_state": {"method": "r²SCAN", "program": "our DFT code", "energy_above_hull_meV_per_atom": 0, "magnetic_order_without_4f_moments": "none"}, "notes_on_the_results": {"notes": ["Charges from +1 to −3 were calculated, in a supercell of 104 atoms whose images lie 11.5 Å apart. There, at one mean-value k-point, away from Γ, VASP relaxed 22 defect structures with PBEsol, and then, with r²SCAN, the best at each charge that the defect held. A relaxation stops, often at its first step in the second functional, once it is predicted to gain under 4 meV more in the first or 8 meV in the second, and that gain is counted. One that runs out of steps may have up to 50 meV left. The size correction (after Kumagai and Oba) uses a static permittivity of 14.0 to 18.9 by axis. Of two sites it is on the one that is lowest at a charge of +1, by 0.16 eV in PBEsol. Its other charges were started only there, and on another site its levels may differ.", "At a charge of +1, it has 6 N at 2.20 to 2.43 Å, where Ho had 6 N at 2.32 to 2.58 Å. At a charge of 0, with one unpaired electron and 77% of the atoms' spin on one Zr, it has 6 N at 2.24 to 2.50 Å, where Ho had 6 N at 2.32 to 2.58 Å. At a charge of −1, with two unpaired electrons and 67% of the atoms' spin on one Zr, it has 6 N at 2.32 to 2.51 Å, where Ho had 6 N at 2.32 to 2.58 Å.", "At a charge of 0 the defect can capture a hole from the valence-band top, which frees 3.28 eV. The atoms then move, by 3.0 amu^½ Å in mass-weighted distance, and give 0.74 eV to phonons, so the emission peaks at 2.54 eV. Of that relaxation, 0.24 eV is the correction for the cell's size, mostly for the ions' polarisation beyond it. The motion and its forces are only those within the cell. By the forces that set off that motion, the phonons' mean energy is 66 meV, and so the Huang–Rhys factor is 11. That makes the band 0.52 eV wide at half its height in the cold, and 0.56 eV at 300 K. The two states' parabolas cross 2.2 eV up, which is the classical barrier to capture without light. Any error in HSE06's gap passes into these energies. Stiff modes rule the phonons' mean energy, so the Huang–Rhys factor is a lower bound. In our tests in GaN, this method's emission peaks were 0.15 to 0.9 eV too low.", "Where Zr has a partly filled d or f shell, its levels are less sure, since r²SCAN misplaces such a shell. At a charge of −3 a state with two unpaired electrons lay lowest in PBEsol, but had some of its charge in a band. So the one that was kept, with no unpaired electrons, may be an excited state, and that charge more stable than it seems.", "N₂ is taken as no richer than at 1000 K and 1 bar, and all else is at 0 K. With the Fermi level less than 1.89 eV above the valence-band top its energy is below zero, so it would form until it had pushed the Fermi level back."], "on_the_method": {"known_error": "Twenty donors' levels were 0.15 eV from measured ones on average, but the seven deeper than 0.1 eV were 0.4 off and the worst 1.4; formation energies were 0.5 eV off for Schottky and Frenkel pairs, nearly all in halides, and a like calculation of neutral oxygen vacancies was 0.8 eV off."}}, "run_times": {"this_property": ["Our DFT code, r²SCAN single point (52 atoms, 16 k-points): 12 s on 16 vCPUs (Intel Xeon).", "Our DFT code, HSE06 single point with band energies (52 atoms, 8 k-points, bands at 2 k-points): 5.1 min on 16 vCPUs (Intel Xeon).", "Our DFT code, r²SCAN single point with band energies (52 atoms, 45 k-points, bands at 4 k-points): 22 s on 16 vCPUs (Intel Xeon).", "Our DFT code, r²SCAN DFPT Γ-point phonons, permittivity and Born charges with their ground state (52 atoms, 16 k-points, 72-point k-mesh for the field's response in a reduced basis): 91 min on 16 vCPUs (Intel Xeon).", "pydefect, finite-size charge corrections, 26 runs: 2 to 4 s each on 4 vCPUs, summing to 67 s.", "Its runs, timed or not, include those on the perfect crystal, and any on an element, but not those behind its hull of competing phases."]}}